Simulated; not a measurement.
{"formula": "Ba3GeO", "space_group": "Pnma", "property": "core-level binding energy in X-ray photoemission", "of": {"line": "O 1s"}, "method": {"name": "HSE06 without the valence electrons' spin–orbit coupling, with a core electron taken out of one atom in a supercell of 40 atoms, and the valence electrons relaxed (ΔSCF)", "program": "dft", "known_error": "In our tests without moments, this calculation in HSE06 missed 25 measured lines of B to Ti by 0.45 eV on average, mostly on the low side."}, "notes": ["The hole leaves the supercell charged. The DFT code adds 0.14 eV for its periodic images, with the electrons' permittivity of 14.0 to 14.2 that it gives in r²SCAN.", "Counted from the valence band's top, an energy tells as much of that top as of the atom's charge, and a spectrum that is counted from the Fermi level would lie higher.", "The energies are the calculation's own, with no measured line to set their scale. In the supercell, the DFT code's search for a lower state of the electrons was off. Satellites, vibrations and surfaces are left out."], "caution": "The crystal's structure or ground state is in some doubt; see the notes after the results.", "values": {"binding_energy_from_the_valence_band_top_eV": 528.42, "counted_from": "the valence band's top"}, "structure": {"cell": {"a": 7.58, "b": 10.705, "c": 7.511}, "sites": [["Ba", "4c", 0.0148, 0.25, 0.073], ["Ba", "8d", 0.217, 0.0379, 0.7162], ["Ge", "4c", 0.4706, 0.25, 0.9902], ["O", "4a", 0, 0, 0]], "relaxed_in": "r²SCAN+rVV10", "starting_structure": "a calculated one from the Materials Project"}, "ground_state": {"method": "r²SCAN+rVV10", "program": "dft", "energy_above_hull_meV_per_atom": 0, "magnetic_order": "none"}, "notes_on_the_results": {"notes": ["The same calculation in plain r²SCAN gives 529.28 eV. Part of that difference is the core's own, and alike in all of the element's crystals.", "The remaining notes are on the crystal's structure and ground state.", "In r²SCAN+rVV10, a gap as narrow as this crystal's is often half the real one, or less."]}, "run_times": {"this_property": ["HSE06 single point (20 atoms, 16 k-points): 38 s on 16 vCPUs (AMD EPYC).", "r²SCAN DFPT permittivity and Born charges with their ground state (20 atoms, 72 k-points, 486-point k-mesh for the density and further k-points of its own for the field's response): 10 s on one H100 GPU.", "pydefect, image-charge correction: 2 s on 4 vCPUs (AMD EPYC).", "HSE06 ΔSCF core-level binding energy from a ground state and a spin-polarised core-hole run (40 atoms, 8 k-points): 21 min on 32 vCPUs (AMD EPYC).", "r²SCAN+rVV10 single point (20 atoms, 16 k-points): 16 s on 4 vCPUs (AMD EPYC).", "r²SCAN single point (20 atoms, 16 k-points): 19 s on 4 vCPUs (AMD EPYC).", "r²SCAN ΔSCF core-level binding energy from a ground state and a spin-polarised core-hole run (40 atoms, 8 k-points): 59 s on 16 vCPUs (AMD EPYC).", "Together these used 12 vCPU-hours and 10 s of an H100."]}}